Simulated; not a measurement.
{"formula": "NaYbS2", "space_group": "R-3m", "property": "magnetic moments under pressure", "method": {"name": "r²SCAN, from cells of slightly less and more volume with the shape and atoms relaxed, at 0 K", "program": "dft", "known_error": "In our tests of r²SCAN on three strongly magnetic metals, the net moment's fall with pressure was within 12% of the measured one in two of them, but three times too small in YFe₂, and in 29 crystals whose d ln m/d ln V was 1 or more, another meta-GGA found no magnetic order in half, and typically differed by a factor of two in the rest."}, "notes": ["The values leave out spin–orbit coupling.", "The remaining notes are on the crystal's structure and ground state.", "r²SCAN binds trivalent Yb too weakly, by about 0.6 eV for each Yb atom beyond its usual error, and divalent YbCl₂ by 0.4, in our tests against measurement. It also puts Yb's filled 4f levels too high, which narrows the gap of a compound of divalent Yb or closes it.", "r²SCAN can give a metal moments that are too large, or that the real one lacks, and can choose the wrong order."], "caution": "The crystal's structure or ground state is in some doubt; see the notes after the results.", "values": {"log_moment_slope_with_log_volume": -0.08, "hydrostatic_bulk_modulus_GPa": 47.0}, "structure": {"cell": {"a": 3.95, "c": 19.53}, "sites": [["Na", "3a", 0, 0, 0], ["Yb", "3b", 0, 0, 0.5], ["S", "6c", 0, 0, 0.2415]], "relaxed_in": "r²SCAN", "starting_structure": "a measured one from the Crystallography Open Database"}, "ground_state": {"method": "r²SCAN", "program": "dft", "energy_above_hull_meV_per_atom": 0, "magnetic_order": "antiferromagnetic"}, "notes_on_the_results": {"notes": ["With 2% less and more volume (steps of 0.02 in ln V), and the shape and atoms relaxed, in the same magnetic order, the pressure changes by +0.99 and −0.89 GPa, which is a bulk modulus of 47.0 GPa. Each 1% of volume changes a by 0.26% and c by 0.49%.", "The integral of the spin density's size, which is 0.22 μB per atom, changes by +0.17% when squeezed and by −0.16% when stretched, so d ln m/d ln V is −0.08.", "The remaining notes are on the crystal's structure and ground state.", "Learned potentials relaxed some other structures of this formula and put them higher, and DFT didn't calculate them, so one may still be lower.", "With an open 4f shell on Yb, the crystal may really have a gap: in our tests r²SCAN left none in NaYbS₂, to which HSE06 gave 2.2 eV."]}, "run_times": {"this_property": ["r²SCAN relaxation in a fixed cell, 7 runs (16 atoms, 280 k-points, spin-polarised): from 79 s (1 step) to 5.0 min (5 steps) on 16 vCPUs (AMD EPYC), summing to 22 min."]}}